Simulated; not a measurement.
{"reaction": "In(OMe)3 → InH(OMe)2 + HCHO", "what": "β-Hydride elimination from OMe in trimethoxoindium, in the gas", "ligands": {"OMe": "methoxo"}, "about": "Each species is calculated as one uncharged molecule in vacuum, in its lowest form found, whatever its form in a real solid, liquid or vapour. Molecules are chosen to fill series, and some have never been made.", "series": ["β-Hydride elimination from OMe in M(OMe)3, in the gas", "β-Hydride elimination from X in InX3, in the gas", "β-Hydride elimination from OMe in In(OMe)Z2, in the gas"], "method": {"program": "The DFT code, in Gaussian basis sets, with all electrons and scalar relativity (X2C).", "structures": "Shapes, conformers and spins were searched with the learned potential OrbMol-v2. The lowest few of each spin were then relaxed in PBE0-D3(BJ), which also gave the harmonic vibrations. That used x2c-TZVPPall on C and H, and the energies' basis on other atoms.", "energies": "Single points on those structures, each with a search for lower electronic states, in x2c-TZVPPall (quadruple zeta from K on) with added diffuse functions, and with no counterpoise correction. Open shells are unrestricted, and so is a singlet where that lowers it. Each species has the spin that is lowest in ωB97M-V, which is the main method. ωB97M(2) is a double hybrid.", "CCSD(T)": "On restricted Hartree–Fock orbitals, in x2c-TZVPPall, plus MP2's change on going to x2c-QZVPPall with added diffuse functions. Hf to Hg instead have cc-pwCVTZ-PP and cc-pwCVQZ-PP, with core potentials. The valence is correlated, with any shells just under it, and the rest is frozen. It isn't extrapolated to a complete basis.", "thermal_terms": "An ideal gas at 1 bar, of rigid rotors with PBE0-D3(BJ)'s unscaled harmonic vibrations. The entropy of modes under about 100 cm⁻¹ is damped by Grimme's formula. Only one conformer counts, so entropies and free energies of floppy molecules are rough. All the methods share these terms, and the spin–orbit shift.", "charges_and_bond_orders": "Intrinsic charges and spin populations come from the DFT code's own form of intrinsic atomic orbitals, and bond orders are Wiberg–Mayer indices in similar orbitals.", "spin_orbit_coupling": "Its shift is that of self-consistent two-component PBE0, in a triple-zeta basis with spin–orbit core potentials on heavy atoms. A light degenerate radical has its first-order lowering instead, and a free F, Cl or Br atom has its hydride's shift plus that lowering (an atom's from the DFT code's built-in PBE atom)."}, "check_against_measurements": "This kind of step is unchecked, as the check had no such case. On 16 measured enthalpies of reductive elimination (of H2, CH4, SiH4 or a halogen, mostly from groups 13 and 14), ωB97M-V is off by a mean of 11 kJ/mol (3.7%), and passes the marks that were set beforehand.", "check_of_the_search": "Of 139 random reactions that were searched again, with 2.5 times the effort and other random starts, 0 of 263 species and 2 of 32 saddles came out over 4 kJ/mol lower. The largest fall in a barrier was 41 kJ/mol (13%). The reaction enthalpies moved by a mean of 0.1 kJ/mol (0.04%). That leaves out 1 whose repeat hadn't ended.", "products_less_reactants": {"enthalpy_at_298_K_kJ_per_mol": {"ωB97M-V": 83.0, "PBE0-D3(BJ)": 93.3, "r²SCAN-D4": 94.2, "ωB97M(2)": 87.2, "CCSD(T)": 86.3}, "agreement": "The 5 values agree on its sign. They span 11 kJ/mol, or 14% of ωB97M-V's.", "its_parts_kJ_per_mol": {"ωB97M-V electronic energy": 104.2, "spin–orbit shift": -0.2, "PBE0-D3(BJ) zero-point energy": -22.3, "heating to 298 K": 1.2}, "PBE0-D3(BJ)_entropy_at_298_K_J_per_mol_K": 157, "ωB97M-V_Gibbs_energy_at_1_bar_kJ_per_mol": {"298 K": 36, "500 K": 1, "700 K": -34}, "D3(BJ)_dispersion's_part_of_PBE0's_value_kJ_per_mol": 5.2}, "barrier": {"path": "One step, in the reactant's spin, in which a hydrogen moves from the ligand's β carbon to the centre, through a four-membered ring. No other mechanism was searched, and one may be faster.", "search": "It's the lowest found in 32 tries with the learned potential OrbMol-v2, refined in PBE0-D3(BJ). It was followed downhill to both sides in PBE0-D3(BJ) too.", "check_against_measurements": "This reaction counts as unchecked, as the check had too few cases like it. A check on 9 measured activation energies (of β-hydride elimination from alkyls of B, Al and Ga, and of the decay of SiH4, Si2H6 and GeH4) missed its marks, as only 5 gave a saddle in PBE0. With ωB97M-V added for such saddles, 9 of the same cases give one, and ωB97M-V is off by a mean of 10 kJ/mol (6.3%), and most on Si2H6, whose saddle lies under its products. Its changes between like molecules are 83% off, and too few are clear for a verdict.", "from_the_separate_reactants_to_the_saddle_without_tunnelling": {"enthalpy_at_298_K_kJ_per_mol": {"ωB97M-V": 133.0, "PBE0-D3(BJ)": 129.9, "r²SCAN-D4": 119.6, "ωB97M(2)": 138.2, "CCSD(T)": 137.9}, "agreement": "The 5 values agree on its sign. They span 19 kJ/mol, or 14% of ωB97M-V's.", "its_parts_kJ_per_mol": {"ωB97M-V electronic energy": 151.3, "spin–orbit shift": 0.0, "PBE0-D3(BJ) zero-point energy": -16.0, "heating to 298 K": -2.4}, "PBE0-D3(BJ)_entropy_at_298_K_J_per_mol_K": -15, "ωB97M-V_Gibbs_energy_at_1_bar_kJ_per_mol": {"298 K": 137, "500 K": 138, "700 K": 139}, "D3(BJ)_dispersion's_part_of_PBE0's_value_kJ_per_mol": -3.4}, "saddle_in_PBE0-D3(BJ)": {"imaginary_wavenumber_cm⁻¹": 576, "breaking": [{"bond": "C–H", "length_Å": 1.718, "order": 0.3}, {"bond": "In–O", "length_Å": 2.275, "order": 0.29}], "forming": [{"bond": "In–H", "length_Å": 1.853, "order": 0.49}], "moving_hydrogen's_intrinsic_charge_e": -0.18, "centre's_intrinsic_charge_e": 1.27, "atoms_Å": "In 0.000 0.000 0.000; C 0.586 1.437 -2.471; O 0.844 0.252 -1.760; H -0.479 1.568 -2.705; H 0.931 2.330 -1.936; H 1.127 1.385 -3.420; C -1.021 2.133 0.974; O 0.226 1.988 1.085; H -1.677 0.772 0.156; H -1.444 2.792 0.203; H -1.687 1.933 1.825; C -0.180 -1.258 2.626; O 0.377 -1.389 1.343; H 0.130 -2.124 3.218; H -1.278 -1.243 2.613; H 0.167 -0.356 3.145"}}, "rates": {"method": "Transition-state theory for this one path, with no tunnelling or recrossing. It's capped where the step or its reverse would outrun the collisions of hard spheres 5 Å across. It's the forward rate alone, in the high-pressure limit, so a small molecule at a reactor's pressure can be far slower, and a surface far faster. The rates aren't checked against measurements, and an error of 10 kJ/mol changes one 8-fold at 300 °C. The methods share their entropies, whose error can be tenfold too, and isn't in the spread.", "200 °C": {"log10_of_the_rate_per_s": {"ωB97M-V": -2.3, "PBE0-D3(BJ)": -1.9, "r²SCAN-D4": -0.8, "ωB97M(2)": -2.8, "CCSD(T)": -2.8}, "spread_across_methods_in_powers_of_ten": 2.0, "in_ωB97M-V": {"set_by": "the saddle", "ΔH_kJ_per_mol": 133, "log10_of_the_prefactor_of_exp(−ΔH/RT)_per_s": 12.4}}, "300 °C": {"log10_of_the_rate_per_s": {"ωB97M-V": 0.4, "PBE0-D3(BJ)": 0.7, "r²SCAN-D4": 1.7, "ωB97M(2)": 0.0, "CCSD(T)": 0.0}, "spread_across_methods_in_powers_of_ten": 1.7, "in_ωB97M-V": {"set_by": "the saddle", "ΔH_kJ_per_mol": 133, "log10_of_the_prefactor_of_exp(−ΔH/RT)_per_s": 12.6}}, "400 °C": {"log10_of_the_rate_per_s": {"ωB97M-V": 2.4, "PBE0-D3(BJ)": 2.6, "r²SCAN-D4": 3.4, "ωB97M(2)": 2.0, "CCSD(T)": 2.0}, "spread_across_methods_in_powers_of_ten": 1.4, "in_ωB97M-V": {"set_by": "the saddle", "ΔH_kJ_per_mol": 133, "log10_of_the_prefactor_of_exp(−ΔH/RT)_per_s": 12.7}}}, "species": [{"species": "In(OMe)3", "name": "trimethoxoindium", "formula": "C3H9InO3", "spin": "singlet", "starts_relaxed": {"by the learned potential": 32, "by DFT, until clearly higher": 2}, "in_PBE0-D3(BJ)": {"bonds_to_the_centre": [{"ligand": "OMe", "count": 3, "distances_Å": {"In–O": 1.973}, "bond_order": 0.78, "relaxed_force_constant_N_per_m": 299, "ligand's_intrinsic_charge_e": -0.46}], "angles_degrees": {"O–In–O": [120]}, "centre's_charge_e": {"intrinsic": 1.39, "Bader": 1.83}, "dipole_moment_D": 0.05, "highest_filled_level_eV": -7.66, "orbital_gap_eV": 5.77, "zero_point_energy_kJ_per_mol": 323.7, "entropy_at_298_K_J_per_mol_K": 454, "strongest_harmonic_infrared_bands_[cm⁻¹,km/mol]": [[556, 169], [1103, 667], [2996, 301], [3053, 131], [3079, 96]], "atoms_Å": "In 0.000 0.000 0.000; C 1.529 0.090 -2.541; O 0.370 0.520 -1.867; H 1.494 0.489 -3.559; H 2.450 0.452 -2.070; H 1.597 -1.002 -2.612; C -2.568 1.470 0.232; O -1.627 0.662 0.899; H -3.110 0.921 -0.547; H -2.119 2.355 -0.233; H -3.300 1.815 0.968; C 1.034 -1.570 2.297; O 1.265 -1.163 0.970; H 1.894 -2.162 2.624; H 0.140 -2.198 2.395; H 0.927 -0.726 2.988"}}, {"species": "InH(OMe)2", "name": "hydridodimethoxoindium", "formula": "C2H7InO2", "spin": "singlet", "starts_relaxed": {"by the learned potential": 32, "by DFT, until clearly higher": 2}, "in_PBE0-D3(BJ)": {"bonds_to_the_centre": [{"ligand": "H", "count": 1, "distances_Å": {"In–H": 1.693}, "bond_order": 0.91, "relaxed_force_constant_N_per_m": 207, "ligand's_intrinsic_charge_e": -0.16}, {"ligand": "OMe", "count": 1, "distances_Å": {"In–O": 1.967}, "bond_order": 0.81, "relaxed_force_constant_N_per_m": 311, "ligand's_intrinsic_charge_e": -0.47}, {"ligand": "OMe", "count": 1, "distances_Å": {"In–O": 1.982}, "bond_order": 0.76, "relaxed_force_constant_N_per_m": 286, "ligand's_intrinsic_charge_e": -0.49}], "angles_degrees": {"H–In–O": [126, 127], "O–In–O": [107]}, "centre's_charge_e": {"intrinsic": 1.13, "Bader": 1.56}, "dipole_moment_D": 1.85, "highest_filled_level_eV": -7.32, "orbital_gap_eV": 6.16, "zero_point_energy_kJ_per_mol": 231.3, "entropy_at_298_K_J_per_mol_K": 393, "strongest_harmonic_infrared_bands_[cm⁻¹,km/mol]": [[400, 211], [1110, 255], [1128, 160], [2973, 119], [2998, 99]], "atoms_Å": "In 0.000 0.000 0.000; H -0.541 -0.286 1.578; C -0.535 0.247 -2.907; O -1.089 -0.011 -1.639; H 0.541 0.451 -2.880; H -0.699 -0.614 -3.565; H -1.031 1.113 -3.358; C 2.943 0.493 0.345; O 1.857 0.433 -0.539; H 2.653 0.509 1.405; H 3.524 1.403 0.154; H 3.611 -0.364 0.201"}}, {"species": "HCHO", "name": "formaldehyde", "formula": "CH2O", "smiles": "C=O", "spin": "singlet"}], "run_times": ["search over shapes, conformers and spins, with the learned potential OrbMol-v2, 3 runs (4 to 16 atoms): 12 to 79 s each on 4 vCPUs (AMD EPYC, Intel Xeon).", "PBE0-D3(BJ) relaxations and vibrations, in the DFT code (16 atoms): 153 s on 8 vCPUs (AMD EPYC).", "single points in four functionals, with PBE0's charges and bond orders, in the DFT code, 2 runs (16 atoms): 74 to 78 s each on 8 vCPUs (AMD EPYC).", "PBE0-D3(BJ) relaxations and vibrations, in the DFT code, 2 runs (4 to 12 atoms): 8 to 164 s each on 4 vCPUs (AMD EPYC).", "single points in four functionals, with PBE0's charges and bond orders, in the DFT code, 2 runs (4 to 12 atoms): 11 to 91 s each on 4 vCPUs (AMD EPYC).", "PBE0 single points without and with spin–orbit coupling, in the DFT code, 4 runs (4 to 16 atoms): 3 to 18 s each on 4 vCPUs (AMD EPYC).", "CCSD(T) in a triple-zeta basis, and MP2 in a quadruple-zeta one, in the DFT code, 3 runs (12 to 16 atoms): 50 to 234 s each on 16 vCPUs (AMD EPYC).", "CCSD(T) in a triple-zeta basis, and MP2 in a quadruple-zeta one, in the DFT code (4 atoms): 4 s on 4 vCPUs (AMD EPYC).", "search for the saddle point, with the learned potential OrbMol-v2 (16 atoms): 188 s on 4 vCPUs (AMD EPYC).", "PBE0-D3(BJ) saddle search and vibrations, in the DFT code (16 atoms): 498 s on 8 vCPUs (AMD EPYC)."]}